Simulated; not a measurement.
{"formula": "BN", "space_group": "P6_3/mmc", "property": "a dopant's or impurity's charge states, levels and formation energy", "of": {"defect": "K on B's site"}, "series": ["Guests on B's site in BN (P6_3/mmc)", "K on B's site in different crystals"], "results": {"r²SCAN+rVV10": {"method": {"name": "r²SCAN+rVV10 supercell at one k-point, searched from several starting structures in PBEsol, corrected for its size, and set against HSE06's band edges, with the energies of the states that are stable or nearly so from a larger supercell of 200 atoms", "program": "VASP 6.6.1 for the supercells and the alignment of the band edges, and our DFT code for the host's permittivities, gap in HSE06 and competing phases, with our own scripts for the search, the relaxations and the size correction", "known_error": "As it's run here, against 16 measured levels of s and p elements on a site (12 in Si or Ge), this method was 0.09 eV off on average, or 7% of the gap (34% at worst), where guessing mid-gap is 31% off. That passed our mark. It gave no value for 2 more. The tests of the method as it's run here weren't blind: the calculation, and our rules for which values count, were refined after results on those cases had been seen, though nothing was fitted to them. Localised holes have come out as much as 0.8 eV too deep, which for Zn in Ga₂O₃ was 108% of the measured depth. Formation energies were checked only for 8 interstitial 3d metals in Si, and were 0.43 eV (16%) from measured ones on average, and mostly too low.", "formation_energies": "They are VASP's, all raised by 0.03 eV, which is our DFT code's difference from it on single points at a charge of −2, each with its own elements. That is because VASP's PAW files here are lighter."}, "values": {"host_band_gap_in_HSE06_eV": 5.51, "stable_charges": [0, -1, -2], "further_charges_may_be_stable": true, "transition_levels": [{"charges": "0/-1", "above_valence_band_eV": null, "below_conduction_band_eV": null}, {"charges": "-1/-2", "rests_on": "the carrier's orbital in the distorted cell without it, which avoids self-interaction", "above_valence_band_eV": 3.67, "below_conduction_band_eV": 1.84, "kind": "hole localised at the defect"}], "formation_energy_with_fermi_level_at_valence_band_top_eV": {"0": null, "-1": 9.21, "-2": 12.89}, "formation_energy_with_fermi_level_in_mid_gap_eV": null, "growth_for_these_energies": {"favours_the_defect": "most", "chemical_potentials_from_elements_at_0_K_eV": {"K": 0.0, "B": -1.77}, "in_equilibrium_with": ["elemental K", "N₂ gas at 1000 K and 1 bar"]}, "unpaired_electrons": {"0": 2, "-1": 1, "-2": 0}, "capture_of_a_carrier": {"charge_before": -1, "captures": "electron", "zero_phonon_line_eV": 1.84, "relaxation_energy_eV": 0.65, "mean_phonon_energy_meV": 128, "huang_rhys_factor": 5.1, "classical_barrier_to_nonradiative_capture_eV": 0.54, "emission_peak_if_radiative_eV": 1.19, "emission_width_at_300_K_eV": 0.68}}, "bader_charges": {"method": "Bader's partition of r²SCAN+rVV10's density in our DFT code, on VASP's structures and spins, in units of e. They are usually much smaller than formal charges.", "by_the_cell's_charge": {"+1": {"guest": 0.81, "atom_that_it_replaces": 2.31, "nearest_neighbours": [{"element": "B", "count": 7, "mean_charge": 2.3, "in_the_perfect_crystal": 2.31}, {"element": "N", "count": 4, "mean_charge": -1.8, "in_the_perfect_crystal": -2.31}]}, "0": {"guest": 0.79, "atom_that_it_replaces": 2.31, "nearest_neighbours": [{"element": "B", "count": 5, "mean_charge": 2.29, "in_the_perfect_crystal": 2.31}, {"element": "N", "count": 4, "mean_charge": -1.94, "in_the_perfect_crystal": -2.31}]}, "−2": {"guest": 0.78, "atom_that_it_replaces": 2.31, "nearest_neighbours": [{"element": "B", "count": 4, "mean_charge": 2.28, "in_the_perfect_crystal": 2.31}, {"element": "N", "count": 5, "mean_charge": -2.27, "in_the_perfect_crystal": -2.31}]}}}, "second_code": {"method": "Our DFT code repeated the stable states in r²SCAN+rVV10 as single points on VASP's structures and spins, with its own PAW files and its own energies of the elements. It then searched each for a lower electronic state, with the spin free and the atoms held. The structures, the band edges, any change in a larger supercell and any hydrogen-like estimate are taken from the first calculation, so those aren't checked. For a localised carrier only the closed shell at its structure was repeated, since its energy is taken from that.", "levels_above_valence_band": {"(−1/−2)": {"VASP_eV": 3.67, "dft_eV": 3.66, "difference_as_percent_of_the_gap": -0.3}}, "search_by_charge": {"+1": "It found no state more than 0.05 eV lower.", "0": "It found no state more than 0.05 eV lower.", "−2": "It found no state more than 0.05 eV lower."}}}, "HSE06": {"method": {"name": "HSE06 supercell at one k-point, with the atoms relaxed from where r²SCAN+rVV10 left them after a search in PBEsol, and corrected for its size, with r²SCAN+rVV10's changes of energy in a larger supercell of 200 atoms", "program": "Our DFT code, after the semilocal runs in VASP 6.6.1, with our own scripts for the search, the relaxations and the size correction", "known_error": "As it's run here, against 18 measured levels of s and p elements on a site (13 in Si or Ge), this method was 0.08 eV off on average, or 9% of the gap (36% at worst), and mostly too high, where guessing mid-gap is 32% off. That passed our mark. The tests of the method as it's run here weren't blind: the calculation, and our rules for which values count, were refined after results on those cases had been seen, though nothing was fitted to them. It usually binds a localised hole less deeply than the study in r²SCAN does."}, "values": {"host_band_gap_eV": 5.51, "stable_charges": null, "transition_levels": [{"charges": "+1/0", "above_valence_band_eV": null, "below_conduction_band_eV": null}, {"charges": "0/-1", "above_valence_band_eV": null, "below_conduction_band_eV": null}, {"charges": "-1/-2", "above_valence_band_eV": 3.39, "below_conduction_band_eV": 2.13}]}}, "DD-RSH-CAM": {"method": {"name": "DD-RSH-CAM supercell at one k-point, with the atoms relaxed from where r²SCAN+rVV10 left them after a search in PBEsol, and corrected for its size, with r²SCAN+rVV10's changes of energy in a larger supercell of 200 atoms", "program": "Our DFT code, after the semilocal runs in VASP 6.6.1, with our own scripts for the search, the relaxations and the size correction", "known_error": "As it's run here, against 16 measured levels of s and p elements on a site (13 in Si or Ge), this method was 0.10 eV off on average, or 10% of the gap (42% at worst), and mostly too high, where guessing mid-gap is 31% off. That passed our mark. It gave no value for 2 more. The tests of the method as it's run here weren't blind: the calculation, and our rules for which values count, were refined after results on those cases had been seen, though nothing was fitted to them. Localised holes have come out over 1 eV too deep, which for Li in MgO is over 150% of the measured depth."}, "values": {"host_band_gap_eV": 6.73, "stable_charges": null, "transition_levels": [{"charges": "+1/0", "above_valence_band_eV": null, "below_conduction_band_eV": null}, {"charges": "0/-1", "above_valence_band_eV": null, "below_conduction_band_eV": null}, {"charges": "-1/-2", "above_valence_band_eV": 4.11, "below_conduction_band_eV": 2.62}]}}}, "agreement": "This defect has no settled list of stable charges in HSE06 or DD-RSH-CAM, so the functionals aren't compared on those, or on whether it has donor or acceptor levels. The one level that can be compared is (−1/−2): r²SCAN+rVV10, HSE06 and DD-RSH-CAM put it 67%, 62% and 61% of the way up their gaps, and differ by 6% of the gap. Levels that aren't settled in r²SCAN+rVV10, HSE06 and DD-RSH-CAM are left out of this comparison, and may differ more. These results aren't independent: the hybrids start from r²SCAN+rVV10's structures and spins, or from each other's, and try no other charge, and r²SCAN+rVV10 takes HSE06's band edges.", "explaining_quantities": {"about": "These are for the first supercell, and the charges that came out stable, except those whose energy is only an estimate. Each functional relaxes from the last one's structure, and stops once it's predicted to gain under 8 meV more (16 in r²SCAN, after its first step), so distances may be a few hundredths of an Å off its own minimum, or still the last one's. One k-point can split bonds that should be equal, by as much as 6% for a soft centre in a narrow gap, and so a splitting of that size doesn't show a real distortion. A guest's move off its site may be false too. Orbitals are Kohn–Sham ones at the supercell's one k-point, which misses the band edges, and count from that functional's own valence-band top with no correction for the cell's charge, so they aren't transition levels. The nearest atoms needn't all be bonded.", "host_band_edges_on_r²SCAN+rVV10's_structure_with_the_mean_potentials_aligned": {"r²SCAN+rVV10": {"valence_band_top_eV": 0.0, "conduction_band_bottom_eV": 4.76}, "HSE06": {"valence_band_top_eV": -0.55, "conduction_band_bottom_eV": 4.96}}, "host_static_permittivity_in_r²SCAN_principal_values": [3.2, 6.3, 6.3], "r²SCAN+rVV10": {"moments_and_shares": "within VASP's atomic spheres", "nearest_atoms_of_the_replaced_atom_Å": {"N": [1.44, 1.44, 1.44]}, "by_charge": {"+1": {"is_settled": false, "nearest_atoms_Å": {"N": [2.52, 2.53, 2.53, 2.58], "B": [2.75, 2.75, 2.84, 2.94, 2.95, 3.02, 3.04, 3.09]}, "guest_off_its_site_Å": 1.34, "largest_move_of_a_host_atom_Å": 0.67, "the_cell's_moment_μB": 1, "moment_on_the_guest_μB": 0.01, "highest_filled_orbital": {"eV": -0.05, "percent_on_the_guest": 0}, "lowest_empty_orbital": {"eV": 0.85, "percent_on_the_guest": 5}}, "0": {"is_settled": false, "nearest_atoms_Å": {"N": [2.5, 2.51, 2.51, 2.54, 3.09], "B": [2.67, 2.7, 2.88, 2.89, 2.9, 3.06, 3.09]}, "guest_off_its_site_Å": 1.45, "largest_move_of_a_host_atom_Å": 0.65, "the_cell's_moment_μB": 2, "moment_on_the_guest_μB": 0.0, "highest_filled_orbital": {"eV": 0.21, "percent_on_the_guest": 5}, "lowest_empty_orbital": {"eV": 1.93, "percent_on_the_guest": 2}}, "-1": {"nearest_atoms_Å": {"N": [2.54, 2.6, 2.63, 2.63, 2.88], "B": [2.77, 2.77, 2.78, 2.78, 3.05, 3.06, 3.07]}, "guest_off_its_site_Å": 1.2, "largest_move_of_a_host_atom_Å": 1.07, "percent_of_the_trapped_carrier_on_the_guest": 3}, "-2": {"nearest_atoms_Å": {"N": [2.42, 2.62, 2.64, 2.65, 2.86], "B": [2.74, 2.75, 2.79, 2.81, 3.02]}, "guest_off_its_site_Å": 1.16, "largest_move_of_a_host_atom_Å": 1.13, "the_cell's_moment_μB": 0, "highest_filled_orbital": {"eV": 1.62, "percent_on_the_guest": 3}, "lowest_empty_orbital": {"eV": 4.98, "percent_on_the_guest": 4}}}}, "HSE06": {"moments_and_shares": "Hirshfeld's and Voronoi's, in our DFT code", "nearest_atoms_of_the_replaced_atom_Å": {"N": [1.44, 1.44, 1.44]}, "by_charge": {"+1": {"is_settled": false, "nearest_atoms_Å": {"N": [2.49, 2.5, 2.51, 2.52], "B": [2.74, 2.75, 2.82, 2.95, 2.95, 3.01, 3.03, 3.06]}, "guest_off_its_site_Å": 1.31, "largest_move_of_a_host_atom_Å": 0.64, "the_cell's_moment_μB": 1, "moment_on_the_guest_μB": 0.03, "highest_filled_orbital": {"eV": -0.07, "percent_on_the_guest": 0}, "lowest_empty_orbital": {"eV": 1.77, "percent_on_the_guest": 3}}, "0": {"is_settled": false, "nearest_atoms_Å": {"N": [2.46, 2.48, 2.48, 2.52], "B": [2.66, 2.68, 2.85, 2.89, 2.89, 3.05, 3.07]}, "guest_off_its_site_Å": 1.42, "largest_move_of_a_host_atom_Å": 0.61, "the_cell's_moment_μB": 2, "moment_on_the_guest_μB": 0.02, "highest_filled_orbital": {"eV": 0.33, "percent_on_the_guest": 4}, "lowest_empty_orbital": {"eV": 2.8, "percent_on_the_guest": 2}}, "-1": {"is_settled": false, "nearest_atoms_Å": {"N": [2.52, 2.52, 2.58, 2.59, 2.97, 2.98], "B": [2.56, 2.69, 2.7, 3.0, 3.0, 3.01]}, "guest_off_its_site_Å": 1.42, "largest_move_of_a_host_atom_Å": 1.22, "the_cell's_moment_μB": 1, "moment_on_the_guest_μB": 0.01, "highest_filled_orbital": {"eV": 1.06, "percent_on_the_guest": 1}, "lowest_empty_orbital": {"eV": 3.06, "percent_on_the_guest": 2}}, "-2": {"is_settled": false, "nearest_atoms_Å": {"N": [2.4, 2.61, 2.62, 2.62, 2.84], "B": [2.73, 2.74, 2.79, 2.8]}, "guest_off_its_site_Å": 1.12, "largest_move_of_a_host_atom_Å": 1.12, "the_cell's_moment_μB": 0, "highest_filled_orbital": {"eV": 1.45, "percent_on_the_guest": 2}, "lowest_empty_orbital": {"eV": 5.75, "percent_on_the_guest": 2}}}}, "DD-RSH-CAM": {"moments_and_shares": "Hirshfeld's and Voronoi's, in our DFT code", "nearest_atoms_of_the_replaced_atom_Å": {"N": [1.44, 1.44, 1.44]}, "by_charge": {"+1": {"is_settled": false, "nearest_atoms_Å": {"N": [2.46, 2.5, 2.5, 2.52], "B": [2.72, 2.72, 2.8, 2.95, 2.95, 3.01, 3.03, 3.06]}, "guest_off_its_site_Å": 1.32, "largest_move_of_a_host_atom_Å": 0.62, "the_cell's_moment_μB": 1, "moment_on_the_guest_μB": 0.03, "highest_filled_orbital": {"eV": -0.09, "percent_on_the_guest": 0}, "lowest_empty_orbital": {"eV": 3.29, "percent_on_the_guest": 4}}, "0": {"is_settled": false, "nearest_atoms_Å": {"N": [2.46, 2.47, 2.48, 2.49], "B": [2.68, 2.69, 2.86, 2.87, 2.88, 3.04, 3.06]}, "guest_off_its_site_Å": 1.41, "largest_move_of_a_host_atom_Å": 0.6, "the_cell's_moment_μB": 2, "moment_on_the_guest_μB": 0.02, "highest_filled_orbital": {"eV": 0.7, "percent_on_the_guest": 4}, "lowest_empty_orbital": {"eV": 4.25, "percent_on_the_guest": 2}}, "-1": {"is_settled": false, "nearest_atoms_Å": {"N": [2.47, 2.54, 2.55, 2.58, 2.98, 2.98], "B": [2.57, 2.68, 2.69, 2.98, 3.01, 3.01]}, "guest_off_its_site_Å": 1.39, "largest_move_of_a_host_atom_Å": 1.21, "the_cell's_moment_μB": 1, "moment_on_the_guest_μB": 0.01, "highest_filled_orbital": {"eV": 1.18, "percent_on_the_guest": 1}, "lowest_empty_orbital": {"eV": 4.59, "percent_on_the_guest": 2}}, "-2": {"is_settled": false, "nearest_atoms_Å": {"N": [2.39, 2.58, 2.58, 2.6, 2.82], "B": [2.72, 2.72, 2.79, 2.8]}, "guest_off_its_site_Å": 1.11, "largest_move_of_a_host_atom_Å": 1.1, "the_cell's_moment_μB": 0, "highest_filled_orbital": {"eV": 1.29, "percent_on_the_guest": 1}, "lowest_empty_orbital": {"eV": 7.0, "percent_on_the_guest": 2}}}}}, "structure": {"host": {"relaxed_in": "r²SCAN+rVV10", "relaxed_by": "our DFT code", "cell": {"a": 2.501, "c": 6.529}, "sites": [["B", "2c", "1/3", "2/3", 0.25], ["N", "2d", "1/3", "2/3", 0.75]], "starting_structure": "a measured one from the Crystallography Open Database"}, "defect_in_r²SCAN+rVV10": {"supercell_vectors_Å": [[3.751, -6.497, 6.529], [-7.502, 0.0, 6.529], [-5.001, -8.662, 0.0]], "the_16_nearest_atoms_from_the_guest_by_charge_Å": {"+1, not settled": [["N", -0.01, 0.14, 2.52], ["N", -1.47, -0.67, -1.95], ["N", 1.47, -0.68, -1.95], ["N", -0.01, 1.77, -1.88], ["B", -1.27, -0.59, 2.37], ["B", 1.26, -0.59, 2.38], ["B", -0.01, 1.6, 2.35], ["B", 1.27, -2.06, -1.67], ["B", -1.27, -2.06, -1.69], ["B", 2.56, 0.16, -1.61], ["B", -2.57, 0.16, -1.63], ["B", -1.29, 2.32, -1.57], ["B", 1.27, 2.32, -1.6], ["N", 0.0, -2.73, -1.57], ["N", 1.24, -2.02, 2.16], ["N", -1.26, -2.02, 2.18]], "0, not settled": [["N", 0.03, 0.31, 2.48], ["N", -1.37, -0.48, -2.05], ["N", 1.43, -0.49, -2.01], ["N", 0.03, 1.84, -1.75], ["B", -1.23, -0.42, 2.33], ["B", 1.29, -0.42, 2.33], ["B", 0.03, 1.76, 2.28], ["B", -1.24, -1.87, -1.83], ["B", 1.3, -1.87, -1.79], ["B", -2.5, 0.31, -1.75], ["B", 2.55, 0.31, -1.71], ["N", -1.22, -1.86, 2.15], ["N", 0.03, -2.58, -1.71], ["N", 1.28, -1.86, 2.13], ["B", -1.22, 2.47, -1.62], ["B", 1.28, 2.46, -1.65]], "-1": [["N", -1.79, -1.01, 1.5], ["N", -0.39, -0.2, -2.57], ["N", 1.05, -1.07, 2.16], ["N", -0.42, 1.46, 2.15], ["B", 2.16, -0.26, 1.72], ["B", -0.4, 1.25, -2.44], ["B", 0.87, -0.93, -2.47], ["B", 0.84, 2.02, 1.73], ["N", 2.09, 1.22, 1.57], ["B", 0.93, -2.4, 1.64], ["B", -1.65, -0.93, -2.4], ["B", -1.63, 2.03, 1.62], ["N", 2.1, -0.2, -2.28], ["N", 0.85, 1.96, -2.3], ["B", -1.62, -2.4, 1.44], ["B", -2.91, -0.17, 1.41]], "-2": [["N", -1.71, -1.0, 1.39], ["N", -0.4, -0.24, -2.58], ["N", -0.42, 1.48, 2.15], ["N", 1.09, -1.12, 2.14], ["B", 0.83, 2.0, 1.69], ["B", 2.16, -0.29, 1.68], ["B", -0.41, 1.22, -2.47], ["B", 0.86, -0.96, -2.5], ["N", 2.09, 1.19, 1.54], ["B", -1.64, 1.98, 1.57], ["B", 0.9, -2.43, 1.57], ["B", -1.66, -0.96, -2.42], ["N", 2.09, -0.23, -2.34], ["N", 0.84, 1.93, -2.35], ["B", -2.88, -0.27, 1.31], ["B", -1.67, -2.37, 1.32]]}}}, "notes": {"on all the methods": ["Charges from +4 to −2 were calculated, in a supercell of 96 atoms whose images lie 9.9 Å apart. There, at one mean-value k-point, away from Γ, VASP relaxed 69 defect structures with PBEsol, and then, with r²SCAN+rVV10, the best at each charge that the defect held. A relaxation stops, often at its first step in the second functional, once it is predicted to gain under 4 meV more in the first or 8 meV in the second (16 after its first step), and that gain is counted. One that runs out of steps may have up to 50 meV left. The size correction (after Kumagai and Oba) uses a static permittivity of 3.2 to 6.3 by axis. Of the structures in PBEsol, 40 began from random distortions, at charges of +1, 0, −1 and −2. Where PBEsol left other forms near the best there, the lowest few were relaxed in r²SCAN+rVV10 too. That stage, with its finds carried to nearby charges, lowered the first supercell's own state by 0.54 eV at −1 and 0.06 eV at −2. Since the first supercell's size can decide between close structures, one more of them, at a charge of +1, was relaxed in r²SCAN+rVV10 in a larger one too. No clearly lower state came of that. Afterwards the best structure was relaxed again in r²SCAN+rVV10 with another net moment: 1 μB at +1. Such starting structures were picked by the spins that a hybrid or a second code had found in a first pass, by close d orbitals, or by the next charge's new spin. That gave a lower state, in the first supercell by 0.15 eV at +1 (from 3 to 1 μB).", "Only the nearest neighbours are listed, so longer bonds may be left out.", "Every value leaves out spin–orbit coupling, which in r²SCAN+rVV10 hardly changes the host's gap.", "The host was relaxed with its symmetry kept. On a coarser k-mesh that both codes took, VASP's gap with the supercell's PAW files differs from our DFT code's in HSE06 by −0.008 eV (−0.1%), and in DD-RSH-CAM by −0.008 eV (−0.1%).", "DD-RSH-CAM's share of exact exchange comes from the electronic permittivity in r²SCAN, and wasn't made self-consistent. Fitted to the screening in the random-phase approximation on r²SCAN's bands, its inverse range is 1.42 Å⁻¹.", "The search can still miss a lower structure. In 91 settled defects of a random sample, twelve further random starting structures at each charge that they held lowered the least energy at some Fermi level by over 0.1 eV in 11, in r²SCAN's first supercell. The median of those falls was 0.4 eV (17% of the gap), and the largest 1.9 eV. Counting unstable charges too, 27 of 424 states fell by over 0.1 eV. This record's values include no such further random structures.", "At a charge of −2, the stage with random starts replaced the search's earlier state, for a gain of under 0.5 eV. That earlier state didn't go on to any larger supercell or hybrid, where it could be the lower. ", "To scale any error here, 0.1 eV is 1.8% of this crystal's gap in HSE06. The tests and other runs of ours that the methods' notes cite mostly used earlier builds of the programs."], "on r²SCAN+rVV10": ["Aligned by the mean electrostatic potential, HSE06's valence-band top lies 0.55 eV below r²SCAN+rVV10's, and its conduction-band bottom 0.21 eV above r²SCAN+rVV10's, whose gap is 4.76 eV with the supercell's settings. Unless it is said below, a deep level stays put while those edges move, so its depth changes by that edge's shift.", "With r²SCAN+rVV10, VASP also relaxed the states that are stable or nearly so in a larger supercell, of 200 atoms whose images lie 12.5 Å apart, and corrected them likewise. That changed their energies by −0.02 eV at +1, −0.04 eV at 0, +0.01 eV at −1, +0.02 eV at −1 with the hole trapped and +0.11 eV at −2. The results include those changes, while the structures and the relaxation that follows a capture are the first cell's. Any other charge takes the change of the nearest one that was repeated without a trapped carrier. Counting from the valence-band top, the first cell alone gave (+1/0) at 0.61 eV; (0/−1) unsettled at 2.34 eV; (−1/−2) at 3.59 eV. Not all of that is settled.", "At the level (−1/−2) the hole is localised on a single N (one with 2 B and 1 K neighbours). Its energy is taken from the orbital that it empties, in the distorted cell with that orbital filled, since r²SCAN would spread it out, and moves with the valence-band top from r²SCAN to HSE06.", "At a charge of −2, it has 5 N at 2.42 to 2.86 Å and 4 B at 2.74 to 2.81 Å, where B had 4 N at 1.44 to 2.89 Å and 2 B at 2.50 Å, and lies 1.2 Å off the site, and 2 N atoms have moved 1.1 Å off their sites. At a charge of 0, with two unpaired electrons and 81% of the atoms' spin on three N, it has 4 N at 2.50 to 2.54 Å and 5 B at 2.67 to 2.90 Å, where B had 3 N at 1.44 Å and 2 B at 2.50 Å, and lies 1.5 Å off the site. At a charge of +1, with one unpaired electron and 80% of the atoms' spin on three N, it has 4 N at 2.52 to 2.58 Å and 7 B at 2.75 to 3.04 Å, where B had 3 N at 1.44 Å and 4 B at 2.50 Å, and lies 1.3 Å off the site. At a charge of −1 the defect has the localised hole. 67% of its orbital is on one N. The N's 2 bonds to B, of 1.38 Å, lengthen by 0.03 Å, and its bond to K, of 2.42 Å, lengthens by 0.12 Å.", "At a charge of −1 the defect can capture an electron from the conduction-band bottom, which frees 1.84 eV. The atoms then move, by 1.1 amu^½ Å in mass-weighted distance, and give 0.65 eV to phonons, so the emission peaks at 1.19 eV. Of that relaxation, 0.15 eV is the correction for the cell's size, mostly for the ions' polarisation beyond it. The motion and its forces are only those within the cell. By the forces that set off that motion, the phonons' mean energy is 128 meV, and so the Huang–Rhys factor is 5.1. That makes the band 0.68 eV wide at half its height in the cold, and 0.68 eV at 300 K. The two states' parabolas cross 0.54 eV up, which is the classical barrier to capture without light. Any error in HSE06's gap passes into these energies. Stiff modes rule the phonons' mean energy, so the Huang–Rhys factor is a lower bound. In our tests of an earlier version of this method in GaN, emission peaks were 0.15 to 0.9 eV too low, or 4 to 26% of its gap.", "Each layer's mean position in its plane was held, since in a supercell one defect can make whole layers slide, as it couldn't in a large crystal. The spin isn't settled, since in the first supercell, with three unpaired electrons the charge of +1 lies only about 0.15 eV higher than with one.", "At a charge of 0 the second hole comes out 1.27 eV less deep than the first, but from plain r²SCAN, which tends to spread such carriers. So that charge may well lie lower, and its energy and levels aren't settled. That charge may be the lowest in mid-gap, so the energy there isn't settled. Whether a charge more positive than 0 is stable isn't known, since that turns on an energy that this method can't give.", "These numbers aren't settled, and are only for information. With the Fermi level at the valence-band top, the formation energy came out at 8.68 eV at a charge of +2, 6.21 eV at +1 and 6.81 eV at 0. Counted from the valence-band top, the runs put the level (+1/0) at 0.60 eV and the level (0/−1) at 2.40 eV. In mid-gap the formation energy came out at 6.46 eV.", "N₂ is taken as no richer than at 1000 K and 1 bar, and all else is at 0 K.", "HSE06 often makes so wide a gap too narrow, by a few tenths of an eV or, in the widest, by over 2 eV, so levels may lie further from one edge or both than is given, and one just inside the true gap may be missed. The edges' error also passes into the formation energies of charged states, and of those with a shallow or localised carrier.", "The chemical potentials rest on energies at 0 K in r²SCAN+rVV10, by our DFT code, of the elements, the host and any competing phases, each relaxed within its symmetry and searched for lower magnetic states in small cells. Those phases were picked from lists of known and predicted crystals by earlier calculations and learned potentials' estimates, so one may have been missed. Unmeasured cells that seem to be only the host with a little of the guest weren't counted."], "on HSE06": ["Our DFT code then relaxed the perfect cell and seven of the defect's structures in HSE06, on the same lattice but without dispersion forces. The perfect cell's atoms hardly moved. The valence-band top is the perfect cell's highest level, moved by HSE06's step from its k-point to the true top, and the gap of 5.5 eV is HSE06's by our DFT code.", "The study in r²SCAN has these doubts. At a charge of 0 the second hole comes out 1.27 eV less deep than the first, but from plain r²SCAN, which tends to spread such carriers. So that charge may well lie lower, and its energy and levels aren't settled. That charge may be the lowest in mid-gap, so the energy there isn't settled. Whether a charge more positive than 0 is stable isn't known, since that turns on an energy that this method can't give. The hybrid started only from its structures, so a level beside a charge of 0 isn't settled here either.", "At each structure's end our DFT code searched for a lower electronic state, with the net spin free. The atoms were held in that search, so it can miss a state that is lower only once they have moved. At a charge of +2 it found a state 1.56 eV lower, with a net moment of 0.0 μB, which isn't counted, since the host's atoms take moments in it.", "With r²SCAN+rVV10, VASP also relaxed the states that are stable or nearly so in a larger supercell, of 200 atoms whose images lie 12.5 Å apart, and corrected them likewise. That changed their energies by −0.02 eV at +1, −0.04 eV at 0, +0.02 eV at −1 and +0.11 eV at −2. HSE06 wasn't run in that cell, and its energies at those charges are given the same changes. Any other charge takes the change of the nearest one that was repeated without a trapped carrier. Where its own hole is spread and not trapped, that state takes the change of the one without it.", "As the Fermi level rises through the gap, the defect's charge seems to go from +1 to 0, then −1, then −2. (+1/0) isn't settled, and came out 0.57 eV above the valence-band top and 4.94 eV below the conduction-band bottom. (0/−1) isn't settled, and came out 2.29 eV above the valence-band top and 3.23 eV below the conduction-band bottom. (−1/−2) lies 3.39 eV above the valence-band top and 2.13 eV below the conduction-band bottom.", "Counting from the valence-band top, the study from r²SCAN+rVV10's energies, in the same gap, has (+1/0) at 0.60 eV; (0/−1) unsettled at 2.40 eV; (−1/−2) at 3.67 eV. That study's energy at a charge of −1 isn't plain r²SCAN's, whose self-interaction tends to spread a carrier. The trapped hole's energy is taken from its orbital, as calculated in the same structure without that carrier. Not all of that study's levels are settled.", "At a charge of −2, it has 5 N at 2.40 to 2.84 Å and 4 B at 2.73 to 2.80 Å, where B had 4 N at 1.44 to 2.89 Å and 2 B at 2.50 Å, and lies 1.1 Å off the site, and 2 N atoms have moved 1.1 Å off their sites. At a charge of −1, with one unpaired electron and 79% of the atoms' spin on two N, it has 8 N at 2.52 to 3.04 Å and 7 B at 2.56 to 3.02 Å, where B had 5 N at 1.44 to 2.89 Å and 4 B at 2.50 Å, and lies 1.4 Å off the site, and one N atom has moved 1.2 Å off its site. At a charge of 0, with two unpaired electrons and 78% of the atoms' spin on three N, it has 4 N at 2.46 to 2.52 Å and 5 B at 2.66 to 2.89 Å, where B had 3 N at 1.44 Å and 2 B at 2.50 Å, and lies 1.4 Å off the site. At a charge of +1, with one unpaired electron and 78% of the atoms' spin on three N, it has 4 N at 2.49 to 2.52 Å and 7 B at 2.74 to 3.03 Å, where B had 3 N at 1.44 Å and 4 B at 2.50 Å, and lies 1.3 Å off the site.", "The defect's own relaxation in HSE06 gained 0.09 eV at +2, 0.05 eV at +1, 0.03 eV at 0, 0.03 eV at −1 and 0.03 eV at −2. With self-interaction taken out, the study in r²SCAN traps a hole 3.67 eV from the valence-band top, at a charge of −1. Methods can differ by half an eV or more on such a carrier, even on one structure.", "The following capture's numbers are only for information, and aren't settled, since its level isn't. At a charge of 0 the defect can capture an electron from the conduction-band bottom, which frees 3.23 eV. Its luminescence isn't settled, since in one parabola the forces would account for under half of the relaxation within the cell (as where a bond forms or breaks, or more rarely where one k-point sets the two states' unlike orientations apart in energy), so these numbers are only for information. The atoms then move, by 6.2 amu^½ Å in mass-weighted distance, and give 1.00 eV to phonons, so the emission peaks at 2.23 eV. Of that relaxation, 0.19 eV is the correction for the cell's size, mostly for the ions' polarisation beyond it. The motion and its forces are only those within the cell. Any error in HSE06's gap passes into these energies. So this capture's relaxation probably includes a step from one well to another, which one pair of parabolas doesn't describe, and no phonon energy, Huang–Rhys factor, barrier or width is given.", "Each layer's mean position in its plane was held, since in a supercell one defect can make whole layers slide, as it couldn't in a large crystal.", "HSE06 often makes so wide a gap too narrow, by a few tenths of an eV or, in the widest, by over 2 eV, so levels may lie further from one edge or both than is given, and one just inside the true gap may be missed.", "The search can miss holes that are trapped on separate anions, and the hybrid was given a further start for them only where its notes say so, on one choice of atoms. So a state with several holes may lie lower than any here, by some tenths of an eV or more, which would move or add levels on the valence band's side."], "on DD-RSH-CAM": ["Our DFT code then relaxed the perfect cell and seven of the defect's structures in DD-RSH-CAM, on the same lattice but without dispersion forces. The perfect cell's atoms hardly moved. The valence-band top is the perfect cell's highest level, moved by DD-RSH-CAM's step from its k-point to the true top, and the gap of 6.7 eV is DD-RSH-CAM's by our DFT code. DD-RSH-CAM's share of exact exchange falls from 100% at short range to 26% at long range, which is the inverse of the crystal's electronic permittivity, and is half way between at 0.3 Å.", "The study in r²SCAN has these doubts. At a charge of 0 the second hole comes out 1.27 eV less deep than the first, but from plain r²SCAN, which tends to spread such carriers. So that charge may well lie lower, and its energy and levels aren't settled. That charge may be the lowest in mid-gap, so the energy there isn't settled. Whether a charge more positive than 0 is stable isn't known, since that turns on an energy that this method can't give. The hybrid started only from its structures, so a level beside a charge of 0 isn't settled here either.", "At each structure's end our DFT code searched for a lower electronic state, with the net spin free. The atoms were held in that search, so it can miss a state that is lower only once they have moved. At a charge of +2 it found a state 2.15 eV lower, with a net moment of 2.0 μB, which isn't counted, since a carrier is in a band or a wide orbital there, which gains too much by exchange with itself in so small a cell.", "With r²SCAN+rVV10, VASP also relaxed the states that are stable or nearly so in a larger supercell, of 200 atoms whose images lie 12.5 Å apart, and corrected them likewise. That changed their energies by −0.02 eV at +1, −0.04 eV at 0, +0.02 eV at −1 and +0.11 eV at −2. DD-RSH-CAM wasn't run in that cell, and its energies at those charges are given the same changes. Any other charge takes the change of the nearest one that was repeated without a trapped carrier. Where its own hole is spread and not trapped, that state takes the change of the one without it.", "As the Fermi level rises through the gap, the defect's charge seems to go from +1 to 0, then −1, then −2. (+1/0) isn't settled, and came out 1.55 eV above the valence-band top and 5.18 eV below the conduction-band bottom. (0/−1) isn't settled, and came out 3.11 eV above the valence-band top and 3.62 eV below the conduction-band bottom. (−1/−2) lies 4.11 eV above the valence-band top and 2.62 eV below the conduction-band bottom.", "Counting from the valence-band top, the study from r²SCAN+rVV10's energies, in HSE06's gap of 5.5 eV, has (+1/0) at 0.60 eV; (0/−1) unsettled at 2.40 eV; (−1/−2) at 3.67 eV. That puts (+1/0) 4.92 eV and (−1/−2) 1.84 eV below HSE06's conduction-band bottom. That study's energy at a charge of −1 isn't plain r²SCAN's, whose self-interaction tends to spread a carrier. The trapped hole's energy is taken from its orbital, as calculated in the same structure without that carrier. Not all of that study's levels are settled.", "At a charge of −2, it has 5 N at 2.39 to 2.82 Å and 4 B at 2.72 to 2.80 Å, where B had 4 N at 1.44 to 2.89 Å and 2 B at 2.50 Å, and lies 1.1 Å off the site, and 2 N atoms have moved 1.1 Å off their sites. At a charge of −1, with one unpaired electron and 65% of the atoms' spin on one N, it has 6 N at 2.47 to 2.98 Å and 5 B at 2.57 to 3.01 Å, where B had 3 N at 1.44 Å and 3 B at 2.50 Å, and lies 1.4 Å off the site, and one N atom has moved 1.2 Å off its site. At a charge of 0, with two unpaired electrons and 81% of the atoms' spin on three N, it has 4 N at 2.46 to 2.49 Å and 5 B at 2.68 to 2.88 Å, where B had 3 N at 1.44 Å and 2 B at 2.50 Å, and lies 1.4 Å off the site. At a charge of +1, with one unpaired electron and 79% of the atoms' spin on three N, it has 4 N at 2.46 to 2.52 Å and 5 B at 2.72 to 2.95 Å, where B had 3 N at 1.44 Å and 2 B at 2.50 Å, and lies 1.3 Å off the site.", "The defect's own relaxation in DD-RSH-CAM gained 0.33 eV at +2, 0.12 eV at +1, 0.07 eV at 0, 0.12 eV at −1 and 0.10 eV at −2. With self-interaction taken out, the study in r²SCAN traps a hole 3.67 eV from the valence-band top, at a charge of −1. Methods can differ by half an eV or more on such a carrier, even on one structure.", "The following capture's numbers are only for information, and aren't settled, since its level isn't. At a charge of 0 the defect can capture an electron from the conduction-band bottom, which frees 3.62 eV. The atoms then move, by 6.2 amu^½ Å in mass-weighted distance, and give 0.94 eV to phonons, so the emission peaks at 2.68 eV. Of that relaxation, 0.19 eV is the correction for the cell's size, mostly for the ions' polarisation beyond it. The motion and its forces are only those within the cell. Any error in DD-RSH-CAM's gap passes into these energies. So this capture's relaxation probably includes a step from one well to another, which one pair of parabolas doesn't describe, and no phonon energy, Huang–Rhys factor, barrier or width is given.", "Each layer's mean position in its plane was held, since in a supercell one defect can make whole layers slide, as it couldn't in a large crystal.", "The search can miss holes that are trapped on separate anions, and the hybrid was given a further start for them only where its notes say so, on one choice of atoms. So a state with several holes may lie lower than any here, by some tenths of an eV or more, which would move or add levels on the valence band's side."]}, "run_times": ["HSE06 single point, with a search for lower states, in our DFT code (96 atoms): 127 s on 8 vCPUs (AMD EPYC).", "HSE06 relaxation, with a search for lower states, in our DFT code, 3 runs (96 atoms): 59 to 752 s each on 8 vCPUs (AMD EPYC).", "HSE06 band edges of the host in our DFT code (4 atoms): 4 s on 16 vCPUs (AMD EPYC).", "HSE06 relaxation, with a search for lower states, in our DFT code, 6 runs (96 atoms): 12 to 35 s each on one H200.", "DD-RSH-CAM single point, with a search for lower states, in our DFT code (96 atoms): 214 s on 8 vCPUs (AMD EPYC).", "DD-RSH-CAM relaxation, with a search for lower states, in our DFT code, 3 runs (96 atoms): 92 to 1,401 s each on 8 vCPUs (AMD EPYC, Intel Xeon).", "DD-RSH-CAM band edges of the host in our DFT code (4 atoms): 5 s on 16 vCPUs (AMD EPYC).", "DD-RSH-CAM relaxation, with a search for lower states, in our DFT code, 6 runs (96 atoms): 23 to 76 s each on one H200.", "HSE06 single point, with a search for lower states, in our DFT code (96 atoms): 14 s on one H200.", "DD-RSH-CAM single point, with a search for lower states, in our DFT code (96 atoms): 24 s on one H200.", "HSE06 single point of a reference in our DFT code, 2 runs (1 to 12 atoms): 19 to 30 s each on 8 vCPUs (AMD EPYC).", "r²SCAN+rVV10 single point, with a search for lower states, in our DFT code, 5 runs (96 atoms): 32 to 104 s each on 8 vCPUs (AMD EPYC).", "r²SCAN+rVV10 single point of a reference in our DFT code, 2 runs (1 to 12 atoms): 3 to 7 s each on 8 vCPUs (AMD EPYC)."]}